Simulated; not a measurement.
{"formula": "HfF4·3H2O", "space_group": "P2_1/c", "property": "band gap under pressure", "method": {"name": "r²SCAN+rVV10, from cells of slightly less and more volume with the shape and atoms relaxed, at 0 K", "program": "dft", "known_error": "In our tests of r²SCAN on nine mostly stiff crystals without moments, the gap's dE/d ln V was on average 1.0 eV from the measured one and its dE/dP 7 meV per GPa, though a soft crystal's error per GPa can be many times that."}, "notes": ["Its molecules, chains or layers are only weakly bound to one another, so the modulus, and any slope per GPa, is rough.", "The slopes leave out spin–orbit coupling, which can change them.", "The remaining notes are on the crystal's structure and ground state.", "The gap in r²SCAN+rVV10 is typically 20 to 30% too narrow, by our tests."], "structure": {"cell": {"a": 6.721, "b": 10.139, "c": 7.65, "beta": 103.99}, "sites": [["Hf", "4e", 0.2409, 0.0422, 0.4631], ["O", "4e", 0.262, 0.6319, 0.4433], ["O", "4e", 0.2479, 0.6289, 0.7912], ["O", "4e", 0.2905, 0.2463, 0.9893], ["H", "4e", 0.1152, 0.6175, 0.3911], ["H", "4e", 0.2328, 0.1959, 0.0751], ["H", "4e", 0.2683, 0.627, 0.6676], ["H", "4e", 0.2706, 0.7188, 0.8428], ["H", "4e", 0.2825, 0.1907, 0.882], ["H", "4e", 0.326, 0.5659, 0.3826], ["F", "4e", 0.0645, 0.607, 0.048], ["F", "4e", 0.1339, 0.1059, 0.2037], ["F", "4e", 0.2721, 0.0875, 0.7271], ["F", "4e", 0.482, 0.5794, 0.1123]], "relaxed_in": "r²SCAN+rVV10", "starting_structure": "a calculated one from the Materials Project"}, "values": {"gap_slope_with_pressure_meV_per_GPa": -59.8, "gap_slope_with_log_volume_eV": 1.62, "least_direct_gap_slope_with_log_volume_eV": 1.83, "hydrostatic_bulk_modulus_GPa": 27.2}, "ground_state": {"method": "r²SCAN+rVV10", "program": "dft", "energy_above_hull_meV_per_atom": 0, "band_gap_eV": 6.76, "band_gap_with_spin_orbit_eV": 6.75, "magnetic_order": "none"}, "notes_on_the_results": {"notes": ["With 2% less and more volume (steps of 0.02 in ln V), and the shape and atoms relaxed, the pressure changes by +0.58 and −0.51 GPa, which is a bulk modulus of 27.2 GPa. Each 1% of volume changes a by 0.09%, b by 0.52% and c by 0.13%, and the angles too.", "The r²SCAN+rVV10 gap changes by −34 meV when squeezed and by +31 meV when stretched, so dE/d ln V is 1.62 eV and dE/dP is −59.8 meV per GPa.", "The least direct gap changes by −38 meV when squeezed and by +35 meV when stretched, so its dE/d ln V is 1.83 eV and its dE/dP is −67.3 meV per GPa."]}, "run_times": {"this_property": ["r²SCAN+rVV10 relaxation in a fixed cell, 9 runs (56 atoms, 90 k-points): from 35 s (1 step) to 2.2 min (6 steps) on 16 vCPUs, summing to 10 min.", "r²SCAN+rVV10 single point with band energies, 3 runs (56 atoms, 20 k-points): from 22 s to 26 s (both of those: bands at 30 k-points) on 16 vCPUs (Intel Xeon), summing to 73 s.", "Together these used 3.1 vCPU-hours."]}}